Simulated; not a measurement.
{"formula": "SrCaNiWO6", "space_group": "Pc", "property": "magnetic ordering temperature, exchange couplings and magnons", "method": {"name": "r²SCAN+U (U = 2.4 eV on Ni and 3 eV on W) fit to collinear orders' energies, with a classical Monte Carlo", "program": "The DFT code and UppASD 6.0.2", "known_error": "On oxides and fluorides with a U it was mostly too low, and came within a quarter of the measured ordering temperature for 7 of 9 in our first test but only 1 of 11 in a second, where it gave 0.1 to 2 times the measured one, and it was far too high for a ferromagnetic iodide."}, "notes": ["The couplings are from the energies of collinear orders, with the relaxed crystal held. 21 runs were made, in cells of up to 40 atoms. The k-meshes have 16 to 36 points.", "The magnons are from linear spin-wave theory without anisotropy.", "The Curie–Weiss temperature is much rougher than an ordering temperature, and can have the wrong sign where couplings compete.", "A coupling's neighbours are the number of such pairs that an atom of its first site has, on average.", "With the same couplings, quantum spins S would have mean-field and Curie–Weiss temperatures (S + 1)/S times as large as these classical ones.", "With a U the couplings and magnons may still be too strong. Classical spins order too low, which can hide that in the temperature.", "The values leave out spin–orbit coupling.", "The remaining notes are on the crystal's structure and ground state.", "In our tests on oxides of divalent Mn or Ni, the gap in r²SCAN with a U was mostly too narrow, by up to 1.8 eV.", "With spin–orbit coupling a gap in r²SCAN+U is usually too narrow, so it needn't be nearer the real one than the gap without.", "r²SCAN+U can choose the wrong magnetic order, or give one to a crystal that really has none."], "caution": "The crystal's structure or ground state is in some doubt; see the notes after the results.", "values": {"neel_temperature_K": 24, "mean_field_temperature_K": 38, "curie_weiss_temperature_K": -40, "model_keeps_the_order": true, "magnon_bandwidth_meV": 10, "fastest_magnon_speed_km_per_s": 6.9, "mean_spins_with_what_they_induce_μB": {"Ni": 2.0}, "chief_couplings": [{"pair": "Ni–Ni", "distance_Å": 5.51, "neighbours": 2, "spins": "opposed", "J_meV": -0.21}, {"pair": "Ni–Ni", "distance_Å": 5.51, "neighbours": 2, "spins": "parallel", "J_meV": -0.17}, {"pair": "Ni–Ni", "distance_Å": 5.51, "neighbours": 2, "spins": "opposed", "J_meV": -0.14}, {"pair": "Ni–Ni", "distance_Å": 5.53, "neighbours": 2, "spins": "opposed", "J_meV": -0.1}, {"pair": "Ni–Ni", "distance_Å": 5.57, "neighbours": 2, "spins": "parallel", "J_meV": 0.04}, {"pair": "Ni–Ni", "distance_Å": 7.79, "neighbours": 2, "spins": "opposed", "J_meV": -1.52}, {"pair": "Ni–Ni", "distance_Å": 7.83, "neighbours": 2, "spins": "opposed", "J_meV": -3.09}]}, "structure": {"cell": {"a": 5.502, "b": 5.567, "c": 9.533, "beta": 125.19}, "sites": [["Sr", "2a", 0, 0.2231, 0], ["Ca", "2a", 0.4825, 0.2964, 0.497], ["Ni", "2a", 0.2444, 0.2474, 0.7492], ["W", "2a", 0.7458, 0.2488, 0.2504], ["O", "2a", 0.0674, 0.0519, 0.2906], ["O", "2a", 0.4443, 0.462, 0.2193], ["O", "2a", 0.5091, 0.0318, 0.7074], ["O", "2a", 0.5632, 0.2711, 0.009], ["O", "2a", 0.9023, 0.2364, 0.49], ["O", "2a", 0.9916, 0.4806, 0.7847]], "relaxed_in": "r²SCAN+U (U = 2.4 eV on Ni and 3 eV on W)", "starting_structure": "a calculated one from the Alexandria database"}, "ground_state": {"method": "r²SCAN+U", "program": "dft", "energy_above_hull_meV_per_atom": 12, "magnetic_order": "antiferromagnetic"}, "notes_on_the_results": {"notes": ["They are fitted to E = −Σ J e·e over pairs of unit vectors, so a positive J favours parallel spins. There are 8 couplings, out to 7.8 Å, which take in those of longer bonds. Of the couplings, 1 is too small to tell from none, and taken as none. The fit has no separate term for one bond within that reach, at 7.83 Å, so its coupling is either missing or taken in by others. The fit misses the energies by 0.04 meV per spin, where those energies span 10 meV per spin.", "All of one atom's couplings add up to: Ni +9.90 meV. In such a sum each counts as positive where it favours this order. In the model, parallel spins lie 10 meV per spin above this order, with the structure held.", "In the model this order is stable against every small turn, so no spiral, canting or other order lies lower.", "The remaining notes are on the crystal's structure and ground state.", "The ground state's band edges weren't searched for again with spin–orbit coupling, so its gap with that may be too wide."]}, "run_times": {"this_property": ["r²SCAN+U single point, 20 runs (spin-polarised): from 14 s (20 atoms, 36 k-points) to 31 s (40 atoms, 16 k-points) on 16 vCPUs (AMD EPYC), summing to 7.2 min.", "r²SCAN+U single point (20 atoms, 36 k-points, spin-polarised): 25 s on 4 vCPUs (AMD EPYC).", "UppASD, classical Heisenberg Monte Carlo temperature scan with the model's ground state and spin waves (4 spins and 28 couplings per cell, supercells of some thousands of spins): 14 s on 16 vCPUs (Intel Xeon).", "Together these used 2.0 vCPU-hours."]}}